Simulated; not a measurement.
{"formula": "MgI2·8H2O", "space_group": "Cmce", "property": "band gap", "method": {"name": "HSE06, without phonons or spin–orbit coupling, but for the values that name the coupling", "program": "dft", "known_error": "In our tests on crystals of molecules or rare-gas atoms, HSE06's gap was 2 to 4.6 eV narrower than our G₀W₀'s and 3.8 narrower than one measured band gap, though 0.3 above one edge of absorption."}, "notes": ["The change that spin–orbit coupling makes to the gap is from HSE06 made self-consistent with it.", "Coordinates of k are in the reciprocal axes of the conventional cell."], "structure": {"cell": {"a": 8.232, "b": 16.072, "c": 9.373}, "sites": [["Mg", "4a", 0, 0, 0], ["O", "8d", 0.2514, 0, 0], ["O", "8e", 0.25, 0.1524, 0.25], ["O", "8f", 0, 0.0437, 0.205], ["O", "8f", 0, 0.1182, 0.9211], ["H", "8f", 0, 0.1307, 0.8193], ["H", "8f", 0, 0.1717, 0.9698], ["H", "16g", 0.0939, 0.0791, 0.226], ["H", "16g", 0.1788, 0.0461, 0.5276], ["H", "16g", 0.2218, 0.1885, 0.3292], ["I", "8f", 0, 0.1801, 0.5637]], "relaxed_in": "r²SCAN+rVV10", "starting_structure": "a calculated one from the Materials Project"}, "values": {"band_gap_eV": 5.04, "gap_type": "indirect", "valence_top_at": "zone-boundary point k = (0, 1, 0)", "conduction_bottom_at": "Γ", "least_direct_gap_eV": 5.12, "least_direct_gap_at": "Γ", "band_gap_with_spin_orbit_eV": 4.81, "least_direct_gap_with_spin_orbit_eV": 4.86}, "ground_state": {"method": "r²SCAN+rVV10", "program": "dft", "energy_above_hull_meV_per_atom": 3, "band_gap_eV": 4.38, "band_gap_with_spin_orbit_eV": 4.17, "magnetic_order": "none"}, "run_times": {"this_property": ["HSE06 single point with band energies, 2 runs (54 atoms): 12 s (6 k-points, bands at 1 k-point) and 24 s (12 k-points, bands at 3 k-points) on 16 vCPUs (AMD EPYC).", "HSE06+SOC single point with band energies (54 atoms, 6 k-points, bands at 1 k-point): 47 s on 32 vCPUs (Intel Xeon).", "Together these used 35 vCPU-minutes."]}}